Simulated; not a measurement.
{"formula": "CuCoMnSe3", "space_group": "P2_1/m", "property": "magnetic ground state among collinear orders", "method": {"name": "r²SCAN+rVV10", "program": "dft", "known_error": "On metals of V to Ni other than oxides and halides in our tests, it told rightly whether a magnet has a net moment or is an antiferromagnet in 82 of 96, made strong magnets' net moments 14% too large on average, and gave moments to 13 of 22 that have no magnetic order. Its competing phases and elements may have used any of our builds. Put on one zero, their energies agreed within 0.13 meV per atom in nine of ten, but about one magnetic run in fifty ended in another state."}, "notes": ["The moments are spins alone, and a site's is that within a sphere whose radius is about 0.4 of its atom's shortest bond.", "A label such as Se1 counts that element's sites, in the structure's order.", "The polarisation is averaged over about 0.1 eV.", "Moments that are too large can reverse the polarisation's sign, as they do in iron.", "In our tests, without rVV10, r²SCAN made most magnetic metals' net moments too large, a few by over half. A weak moment can be several times too large, and even a large one may not be real.", "Without a U, r²SCAN+rVV10 can turn an insulating sulfide or selenide with moments into a metal, as r²SCAN did GaV₄S₈ in our tests, though most such metals had no gap in HSE06 either."], "caution": "Some of these results are doubtful; see the notes after them.", "values": {"magnetic_order": "ferrimagnetic", "kind_of_order_is_decided_in_this_method": false, "net_moment_μB_per_formula_unit": 1.3, "magnetisation_T": 0.13, "site_moments_μB": {"Cu": -0.08, "Co": -2.06, "Mn": 3.77, "Se1": -0.07, "Se2": -0.15, "Se3": -0.14}, "spin_polarisation_at_fermi_level_percent": 55, "list_of_orders": [{"order": "the ground state's order (spins opposed in none of the Co–Co pairs at 2.52 Å, all of the Co–Mn pairs at 2.77 Å, all at 5.67 Å and none of the Mn–Mn pairs at 6.39 Å)", "energy_meV_per_magnetic_atom": 0}, {"order": "spins opposed in none of the Co–Co pairs at 2.52 Å, all of the Co–Mn pairs at 2.77 Å, none at 5.67 Å and none of the Mn–Mn pairs at 6.39 Å", "energy_meV_per_magnetic_atom": 2.9}, {"order": "spins opposed in none of the Co–Co pairs at 2.52 Å, all of the Co–Mn pairs at 2.77 Å, all at 5.67 Å and all of the Mn–Mn pairs at 6.39 Å", "energy_meV_per_magnetic_atom": 12.5}, {"order": "spins opposed in all of the Co–Co pairs at 2.52 Å, 2/3 of the Co–Mn pairs at 2.77 Å, all at 5.67 Å and none of the Mn–Mn pairs at 6.39 Å", "energy_meV_per_magnetic_atom": 95}]}, "structure": {"cell": {"a": 6.942, "b": 3.623, "c": 9.7, "beta": 101.91}, "sites": [["Cu", "2e", 0.088, 0.25, 0.0831], ["Co", "2e", 0.5476, 0.25, 0.4233], ["Mn", "2e", 0.7351, 0.25, 0.705], ["Se", "2e", 0.0801, 0.25, 0.8298], ["Se", "2e", 0.2274, 0.25, 0.4942], ["Se", "2e", 0.4421, 0.25, 0.1809]], "relaxed_in": "r²SCAN+rVV10", "starting_structure": "a calculated one from the Open Quantum Materials Database"}, "ground_state": {"method": "r²SCAN+rVV10", "program": "dft", "energy_above_hull_meV_per_atom": 133}, "notes_on_the_results": {"notes": ["By their coarse meshes of k-points, the list's energies can be several meV off.", "The magnetic order is undecided, since the lowest states are too close to rank with confidence. One of them has opposed spins and no net moment, and the values are for another. Spins are parallel out to 2.52 Å, and opposed in all of the Co–Mn pairs at 2.77 Å and in none of the Co–Co pairs at 3.62 Å.", "This is the lowest state found from 26 collinear starts. The list's distances and energies, per Co or Mn atom, are from rougher runs with fewer k-points, on the structure relaxed from parallel spins. Some spins of a parallel start turned over by themselves, so there is no relaxed parallel state to compare with. The list leaves out further states, from +13.4 up."]}}